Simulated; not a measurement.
{"formula": "ZnWO4", "space_group": "P2/c", "property": "the elastic constants, and the bulk, shear and Young's moduli, in a hybrid", "method": {"name": "small strains in a hybrid, starting from the crystal as relaxed in r²SCANh", "program": "dft", "run_in": "r²SCANh", "as_run": ["The DFT code strained the relaxed crystal in r²SCANh. Its stresses are corrected for a coarse k-mesh by runs of r²SCAN."], "in_general": "The crystal is strained slightly along each independent direction, in the hybrid that relaxed it and its own magnetic order. Each cell's atoms are relaxed on a coarse k-mesh, and r²SCAN's change of stress on a fine one corrects for that, except in a magnetic or correlated insulator, or where a strain nearly closes r²SCAN's gap. The moduli are Hill's means at 0 K. The DFT code relaxes the crystal and each strained cell's atoms, and gives the stresses. Our own scripts combine them and fit the constants."}, "notes": ["The DFT code strained the relaxed crystal in r²SCANh. Its stresses are corrected for a coarse k-mesh by runs of r²SCAN."], "structure": {"cell": {"a": 4.669, "b": 5.712, "c": 4.901, "beta": 90.59}, "sites": [["Zn", "2e", 0, 0.1801, 0.25], ["W", "2f", 0.5, 0.6831, 0.25], ["O", "4g", 0.2443, 0.1244, 0.5974], ["O", "4g", 0.2838, 0.3942, 0.0632]], "relaxed_in": "r²SCANh", "starting_structure": "a measured one from the Crystallography Open Database"}, "values": {"bulk_modulus_in_GPa": 164, "shear_modulus_in_GPa": 57, "Young's_modulus_in_GPa": 152}, "notes_on_the_results": {"notes": ["Elastic constants in GPa (atoms relaxed under strains of about 1%, x along a and y in the plane of a and b): C₁₁ = 250, C₁₂ = 113, C₁₃ = 128, C₂₂ = 220, C₂₃ = 122, C₃₃ = 309, C₄₄ = 68.8, C₅₅ = 75.3, C₆₆ = 26.2, C₁₅ = 13.1, C₂₅ = 11.8, C₃₅ = 8.5, C₄₆ = −5.5.", "A polycrystal, by Hill's mean: bulk modulus 164 GPa, shear modulus 56.7 GPa, Young's modulus 152 GPa, Poisson's ratio 0.35.", "Held at the hybrid's lattice and not its own, and with its atoms relaxed, r²SCAN gives a bulk modulus of 166 GPa and a shear modulus of 57.6 GPa."]}, "run_times": {"this_calculation": ["r²SCAN relaxation in a fixed cell for the elastic constants, 9 runs (12 atoms, 150 k-points): from 11 s (5 steps) to 79 s (7 steps) on 16 vCPUs, summing to 4.5 min.", "r²SCANh relaxation in a fixed cell for the elastic constants, 8 runs (12 atoms, 36 k-points): from 58 s (4 steps) to 5.5 min (5 steps) on 16 vCPUs, summing to 22 min.", "r²SCAN single point for the elastic constants, 16 runs (12 atoms): from 3 s (36 k-points) to 18 s (150 k-points) on 4 vCPUs, summing to 2.2 min.", "Together these used 7.2 vCPU-hours."]}}